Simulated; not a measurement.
{"formula": "CuAu5", "space_group": "Cmmm", "property": "Bader charges", "method": {"name": "r²SCAN, with Bader's analysis of the density", "program": "our DFT code", "known_error": "In our tests on over 100 crystals, our DFT code's and VASP's mean charges of an element differed by 0.01 e in the median, and by about 0.3 e at most, in perchlorates, where our DFT code's match a calculation with all the electrons."}, "notes": ["A Bader charge is not an oxidation state: in a salt it's usually smaller, and in an alloy it also counts how the atoms share the space.", "Our own script averages the atoms' charges, and gives any maximum of the density on a bond between two like atoms of a non-metal or metalloid to those atoms.", "Electrons between the atoms, as in an electride, count as an atom's unless the density has a maximum there.", "The values leave out spin–orbit coupling."], "caution": "The crystal's structure or ground state is in some doubt; see the notes after the results.", "structure": {"cell": {"a": 4.042, "b": 12.314, "c": 4.007}, "sites": [["Cu", "2a", 0, 0, 0], ["Au", "2c", 0.5, 0, 0.5], ["Au", "4i", 0, 0.3387, 0], ["Au", "4j", 0, 0.1622, 0.5]], "relaxed_in": "r²SCAN", "starting_structure": "a calculated one from the Alexandria database"}, "values": {"mean_charges_e": {"Cu": 0.44, "Au": -0.09}, "mean_basin_volumes_Å3": {"Cu": 11.4, "Au": 17.7}}, "ground_state": {"method": "r²SCAN", "program": "our DFT code", "energy_above_hull_meV_per_atom": 9, "magnetic_order": "none"}, "notes_on_the_results": {"notes": ["The remaining notes are on the crystal's structure and ground state.", "Another structure of this formula, one from Alexandria in space group P4/mmm, lies 8 meV per atom below the crystal."]}, "run_times": {"this_property": ["Our DFT code, r²SCAN single point with Bader charges (6 atoms, 864 k-points): 29 s on 4 vCPUs (AMD EPYC)."]}}